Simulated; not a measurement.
{"formula": "YbYCl6", "space_group": "C2", "property": "Bader charges", "method": {"name": "r²SCAN+rVV10, with Bader's analysis of the density", "program": "our DFT code", "known_error": "In our tests on over 100 crystals, our DFT code's and VASP's mean charges of an element differed by 0.01 e in the median, and by about 0.3 e at most, in perchlorates, where our DFT code's match a calculation with all the electrons."}, "notes": ["A Bader charge is not an oxidation state: in a salt it's usually smaller, and in an alloy it also counts how the atoms share the space.", "Our own script averages the atoms' charges, and gives any maximum of the density on a bond between two like atoms of a non-metal or metalloid to those atoms.", "The values leave out spin–orbit coupling.", "The remaining notes are on the crystal's structure and ground state.", "r²SCAN binds trivalent Yb too weakly, by about 0.6 eV for each Yb atom beyond its usual error, and divalent YbCl₂ by 0.4, in our tests against measurement. It also puts Yb's filled 4f levels too high, which narrows the gap of a compound of divalent Yb or closes it.", "Beside the open 4f shell of trivalent Ce, Eu or Yb, the gap in r²SCAN+rVV10 usually opens at the 4f levels, and was 4 to 8 times too narrow in our tests on five oxides.", "With spin–orbit coupling a gap in r²SCAN+rVV10 is usually too narrow, so it needn't be nearer the real one than the gap without.", "r²SCAN+rVV10 can choose the wrong magnetic order, or give one to a crystal that really has none."], "caution": "The crystal's structure or ground state is in some doubt; see the notes after the results.", "structure": {"cell": {"a": 6.79, "b": 11.722, "c": 6.275, "beta": 110.99}, "sites": [["Yb", "2a", 0, 0, 0], ["Y", "2a", 0, 0.3326, 0], ["Cl", "4c", 0.2235, 0.1641, 0.2505], ["Cl", "4c", 0.2398, 0.991, 0.7572], ["Cl", "4c", 0.2458, 0.344, 0.7558]], "relaxed_in": "r²SCAN+rVV10", "starting_structure": "a guess, made by putting other elements into another crystal's structure, and relaxing or resizing it with learned potentials"}, "values": {"mean_charges_e": {"Yb": 2.06, "Y": 2.18, "Cl": -0.71}, "mean_basin_volumes_Å3": {"Yb": 13.7, "Y": 13.9, "Cl": 33.5}}, "ground_state": {"method": "r²SCAN+rVV10", "program": "our DFT code", "energy_above_hull_meV_per_atom": 15, "magnetic_order": "antiferromagnetic", "kind_of_order_is_decided_in_this_method": false}, "notes_on_the_results": {"notes": ["The remaining notes are on the crystal's structure and ground state.", "The magnetic order is undecided, since the lowest states are too close to rank with confidence.", "The gap depends on the order: in r²SCAN+rVV10 and on the same k-points, another state, with a net moment of 1.0 μB per formula unit, has a gap that is 0.10 eV narrower."]}, "run_times": {"this_property": ["Our DFT code, r²SCAN+rVV10 single point with Bader charges (16 atoms, 96 k-points, spin-polarised): 2.9 min on 16 vCPUs (Intel Xeon)."]}}